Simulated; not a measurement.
{"formula": "Cs3CoBr5", "space_group": "I4/mcm", "property": "electronic permittivity and Born charges", "method": {"name": "HSE06 perturbation theory, with the ions held, on the structure from r²SCAN+U+rVV10 (U = 2.3 eV on Co), in its magnetic order", "program": "dft", "known_error": "In our tests of HSE06 on 15 magnetic insulators, beside four in which it gave no value or didn't finish, the electronic permittivity was typically 6% from the measured one, and no crystal's mean error was much over 10%, except in two compounds of Eu, whose values were 20 and 51% too high."}, "notes": ["The indices and the reflectance, at normal incidence, hold well below the gap and above the vibrations, and the polarisability is by Clausius and Mossotti's relation. A single permittivity is a mean over directions, and the single index and the reflectance follow from the mean electronic permittivity. The principal indices are listed lowest first, and the birefringence is their spread.", "Tensors have x along a and y in the plane of a and b, and a Born tensor is that of the atom at its site's listed position, with a row for each direction of the field. An element's sites are numbered in the structure's order.", "The structure's stability wasn't tested in HSE06.", "The remaining notes are on the crystal's structure and ground state.", "In our tests on five chlorides and bromides, the gap in r²SCAN with a U was up to 1.5 eV too narrow.", "r²SCAN+U+rVV10 can choose the wrong magnetic order, or give one to a crystal that really has none."], "caution": "Some of these results are doubtful; see the notes after them.", "structure": {"cell": {"a": 9.471, "c": 15.133}, "sites": [["Cs", "4a", 0, 0, 0.25], ["Cs", "8h", 0.1577, 0.6577, 0], ["Co", "4b", 0, 0.5, 0.25], ["Br", "4c", 0, 0, 0], ["Br", "16l", 0.1453, 0.6453, 0.3437]], "relaxed_in": "r²SCAN+U+rVV10 (U = 2.3 eV on Co)", "starting_structure": "a measured one from the Crystallography Open Database"}, "values": {"electronic_permittivity": 2.87, "refractive_index": 1.69, "principal_refractive_indices": [1.691, 1.691, 1.699], "birefringence": 0.008, "reflectance_below_the_gap": 0.066, "electronic_polarisability_Å3_per_formula_unit": 31.1, "electronic_permittivity_tensor": [[2.86, 0, 0], [0, 2.86, 0], [0, 0, 2.89]], "born_charges_e": [{"site": "Cs1", "mean": 1.32, "tensor": [[1.33, 0, 0], [0, 1.33, 0], [0, 0, 1.3]]}, {"site": "Cs2", "mean": 1.31, "tensor": [[1.31, 0.01, 0], [0.01, 1.31, 0], [0, 0, 1.3]]}, {"site": "Co", "mean": 1.68, "tensor": [[1.62, 0, 0], [0, 1.62, 0], [0, 0, 1.8]]}, {"site": "Br1", "mean": -1.3, "tensor": [[-1.33, 0.09, 0], [-0.09, -1.33, 0], [0, 0, -1.24]]}, {"site": "Br2", "mean": -1.08, "tensor": [[-1.06, -0.24, -0.24], [-0.24, -1.06, -0.24], [-0.26, -0.26, -1.12]]}]}, "ground_state": {"method": "r²SCAN+U+rVV10", "program": "dft", "energy_above_hull_meV_per_atom": 0, "magnetic_order": "ferromagnetic", "kind_of_order_is_decided_in_this_method": false}, "notes_on_the_results": {"notes": ["Those differ slightly, which adds to the error of any difference between the runs, and can by itself fail a check.", "The field's k-mesh was a little too coarse. So HSE06's response is corrected by half of the change that PBEsol+U shows from that mesh to a converged one, since HSE06's electronic permittivity changed by about that share in our tests. Uncorrected, the mean electronic permittivity is 2.86.", "The remaining notes are on the crystal's structure and ground state.", "The magnetic order is undecided, since the lowest states are too close to rank with confidence.", "The gap depends on the order: in r²SCAN+U+rVV10 and on the same k-points, another state, with opposed spins and no net moment, has a gap that is 0.08 eV wider."]}, "run_times": {"this_property": ["HSE06 single point (18 atoms, 9 k-points, spin-polarised): 3.0 min on 16 vCPUs (AMD EPYC).", "HSE06 DFPT permittivity and Born charges with their ground state (18 atoms, 9 k-points, spin-polarised): 23 min on 32 vCPUs (AMD EPYC).", "PBEsol+U single point, 5 runs (18 atoms, spin-polarised): from 8 s (2×2×2 k-mesh, light settings) to 24 s (75 k-points) on 4 vCPUs (AMD EPYC), summing to 69 s.", "PBEsol+U search for the lowest filling of the orbitals, 2 runs (18 atoms, 9 k-points, spin-polarised, light settings): 9 to 46 s each on 4 vCPUs (AMD EPYC).", "PBEsol+U single point with band energies, 3 runs (18 atoms, 75 k-points, spin-polarised): from 17 s (bands at 12 k-points) to 27 s (bands at 32 k-points) on 16 vCPUs (AMD EPYC), summing to 65 s.", "PBEsol+U DFPT permittivity and Born charges with their ground state (18 atoms, 9 k-points, spin-polarised): 60 s on 16 vCPUs (AMD EPYC).", "PBEsol+U DFPT permittivity and Born charges with their ground state (18 atoms, 3×3×3 k-mesh, further k-points of its own for the field's response, spin-polarised): 74 s on 16 vCPUs (AMD EPYC).", "Together these used 14 vCPU-hours."]}}